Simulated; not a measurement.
{"formula": "Sr2MgSn8", "space_group": "P4/mmm", "property": "relaxed structure and formation energy", "method": {"name": "r²SCAN", "program": "dft", "known_error": "On alloys and other crystals with few anions or none in our tests, it missed measured formation enthalpies by 0.05 eV per atom and volumes by 1.5% on average. Its competing phases and elements may have used any of our builds. Put on one zero, their energies agreed within 0.13 meV per atom in nine of ten, but about one magnetic run in fifty ended in another state."}, "notes": ["A learned potential took the relaxation's first steps, and DFT finished it. No distortion of lower symmetry was looked for, except any that an order of spins or orbitals brings, so the crystal may be unstable against one.", "The values with spin–orbit coupling rest on a further run, with no atom moved. All the others leave it out.", "The hull is built from a list of measured and predicted phases of these elements, in the same method. Most of those were relaxed by a learned potential and then loosely by DFT, which in a few left the potential's cell as it was.", "The states at the Fermi level are averaged over about 0.1 eV.", "A label such as Sn1 counts that element's sites, in the structure's order.", "The formation energy is relative to fcc Sr (ferromagnetic in r²SCAN, unlike the real metal; the moments lower that metal by about 8 meV per Sr atom), hcp Mg and grey Sn.", "Our list of phases has no other structure of this formula, so none was compared.", "r²SCAN puts grey tin, the reference for Sn, about 0.1 eV per atom too far below white tin, the metal (against the real difference in Mehl et al., arXiv:2010.07168). So a metal's formation energy can be about 0.1 eV too high for each Sn atom, as our fit to measured intermetallics also finds, with a wide scatter. That changes its energy above the hull only where elemental Sn is a competing phase."], "values": {"formation_energy_eV_per_atom": -0.238, "energy_above_hull_meV_per_atom": 127, "cohesive_energy_eV_per_atom": 3.09, "band_gap_eV": 0.0, "states_at_fermi_level_per_eV_per_atom": 0.55, "unenhanced_sommerfeld_coefficient_mJ_per_K2_per_mol_of_atoms": 1.3, "density_g_per_cm3": 6.13, "volume_Å3_per_atom": 28.29, "magnetic_order": "none", "formation_energy_with_spin_orbit_eV_per_atom": -0.239, "band_gap_with_spin_orbit_eV": 0.0, "states_at_fermi_level_with_spin_orbit_per_eV_per_atom": 0.56, "dimensions_of_bonding": 3, "is_polar": false, "nearest_neighbours_Å": {"Mg–Sn": 2.95, "Sn–Sn": 3.27, "Sr–Sn": 3.41}, "neighbours": {"Sr": "12 Sn (4 at 3.41, 4 at 3.46 and 4 at 3.48 Å)", "Mg": "8 Sn at 2.95 Å [cube]", "Sn1": "8 Sn (4 at 3.36 and 4 at 3.48 Å) and 4 Sr at 3.46 Å", "Sn2": "8 Sn (4 at 3.36 and 4 at 3.52 Å) and 4 Sr at 3.48 Å", "Sn3": "2 Mg at 2.95 Å (113° apart), 7 Sn (1 at 3.27, 4 at 3.48 and 2 at 3.52 Å) and 2 Sr at 3.41 Å"}, "shortest_distances_of_other_pairs_Å": {"Sr–Mg": 4.0}, "lowest_mixture_of_other_formulas": [{"formula": "SrSn2", "space_group": "P6_3mc", "share_of_atoms": 0.545, "formation_energy_eV_per_atom": -0.604, "structure_is_by_analogy": true}, {"formula": "Sn", "share_of_atoms": 0.318}, {"formula": "Mg2Sn", "space_group": "Fm-3m", "share_of_atoms": 0.136, "formation_energy_eV_per_atom": -0.26, "structure_is_from": "the Materials Project"}], "energy_above_that_mixture_meV_per_atom": 127}, "structure": {"cell": {"a": 4.915, "c": 12.883}, "sites": [["Sr", "2g", 0, 0, 0.3105], ["Mg", "1a", 0, 0, 0], ["Sn", "2e", 0, 0.5, 0.5], ["Sn", "2h", 0.5, 0.5, 0.3224], ["Sn", "4i", 0, 0.5, 0.1271]], "relaxed_in": "r²SCAN", "before_relaxation": {"source": "a calculated one from the Alexandria database", "space_group": "P4/mmm", "cell": {"a": 4.98, "c": 12.806}, "sites": [["Sr", "2g", 0, 0, 0.3118], ["Mg", "1a", 0, 0, 0], ["Sn", "2e", 0, 0.5, 0.5], ["Sn", "2h", 0.5, 0.5, 0.3117], ["Sn", "4i", 0, 0.5, 0.1282]]}}, "notes_on_the_results": {"notes": ["The relaxed crystal is itself among the listed phases, one from Alexandria.", "No moments survive from a start with parallel spins."]}, "run_times": {"relaxation_and_ground_state": ["The learned potential PET-MAD, first guess at the structure, which DFT may not use (11 atoms): 10 s on 4 vCPUs (Intel Xeon).", "r²SCAN single point, 4 runs (11 atoms): from 8 s (100 k-points, light settings) to 17 s (294 k-points) on 4 vCPUs (AMD EPYC), summing to 51 s.", "r²SCAN relaxation, 2 runs (11 atoms): 15 s (128 k-points, 8 steps) and 24 s (294 k-points, 10 steps) on 16 vCPUs (AMD EPYC).", "r²SCAN single point with band energies (11 atoms, 144 k-points, bands at 102 k-points): 16 s on 16 vCPUs (AMD EPYC).", "r²SCAN single point with density of states (11 atoms, 72 k-points, 576-point k-mesh for the density of states): 23 s on 4 vCPUs (AMD EPYC).", "r²SCAN+SOC single point with density of states (11 atoms, 72 k-points, 576-point k-mesh for the density of states): 22 s on 16 vCPUs (AMD EPYC).", "Together these used 26 vCPU-minutes."]}}